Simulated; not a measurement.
{"formula": "AlSb", "space_group": "F-43m", "property": "the optical frequencies, with the atoms that move in each", "method": {"name": "lattice dynamics at Γ, starting from the crystal as relaxed in optB88-vdW", "program": "VASP 6.6.1", "run_in": "optB88-vdW", "as_run": ["VASP calculated the vibrations at Γ from displacements in optB88-vdW, for the relaxed crystal."], "in_general": "The harmonic frequencies at the zone centre of the primitive cell are calculated in the ground state's own method and magnetic order, for a metal or an insulator. They leave out the longitudinal shift, anharmonicity and the rest of the zone, so they can't show that a crystal is stable. Against 15 or more crystals' measurements, r²SCAN's and HSE06's highest frequency was typically 2 or 3% off, more if soft. Our DFT code gives the force constants, or VASP the forces on displaced atoms, from which our own scripts take them. The scripts impose the crystal's symmetry and the acoustic sum rule, and find the modes."}, "notes": ["VASP calculated the vibrations at Γ from displacements in optB88-vdW, for the relaxed crystal."], "values": {"lowest_optical_vibration_at_Γ_in_cm⁻¹": 304, "highest_vibration_at_Γ_without_the_longitudinal_shift_in_cm⁻¹": 304}, "structure": {"cell": {"a": 6.215}, "sites": [["Al", "4a", 0, 0, 0], ["Sb", "4c", 0.25, 0.25, 0.25]], "relaxed_in": "optB88-vdW", "starting_structure": "a measured one from the Crystallography Open Database"}, "notes_on_the_results": {"notes": ["Optical vibrations at Γ in cm⁻¹: 304 (×3). Its kinetic energy is 82% Al and 18% Sb. In a polar crystal these are the transverse frequencies.", "Each element's frequency in cm⁻¹, if one of its atoms moved in every primitive cell, all in step, with the other atoms held, as a root mean square over sites and directions: Al 275 and Sb 130. The root mean square of all the frequencies at Γ, with the three acoustic ones as zero, is 215 cm⁻¹."]}, "run_times": {"this_calculation": ["VASP, optB88-vdW forces in one displaced cell for Γ phonons, 2 runs (2 atoms, 7×7×7 k-mesh): 17 to 32 s each on 16 vCPUs."]}}